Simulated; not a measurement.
{"fragment": "SiH2F2", "formula": "SiH2F2", "face": "Rh(111)", "about": "Part of a network of reactions for the thermal atomic layer deposition of Rh on itself. The slab was cut from the crystal at rev-vdW-DF2's lattice (a = 3.811 Å), and is 6.6 Å thick, with its lowest 50% of atoms held. In rev-vdW-DF2's tests of this slab with Cl, CO and an adatom, a finer k-mesh than the energies' moved an energy of adsorption by up to 0.01 eV (0.6%), a wider cell (where the site was the same) by 0.04 eV (2.1%), and more held layers by 0.06 eV (3.0%), where the percentages are of those energies' mean size. The clean slab has no moment in rev-vdW-DF2, but r²SCAN+rVV10 has a magnetic state that is 3 meV an atom lower, which isn't used.", "method": "Plane-wave PAW DFT. rev-vdW-DF2 made the structures and vibrations, from starts that learned potentials proposed, and r²SCAN+rVV10, optB88-vdW and RPBE are single points on those structures. optB88-vdW is close kin to rev-vdW-DF2, so their agreement shows little, and RPBE has no dispersion, so it binds large fragments too weakly. A star marks what is adsorbed. Each fragment is alone in its cell on a clean face, where a film that grows is crowded and rough. Energies are electronic, with no zero-point energy unless they say so. The slab is Rh64, with its lowest 32 atoms held, in a cell of 1.01 nm² by 25 Å, with a dipole correction. Its k-mesh is 2×2 shifted for structures and 3×3 shifted for energies, which are extrapolated from a Gaussian smearing of 0.2 eV. Each energy had a search for lower electronic states. rev-vdW-DF2's also tested for a magnet, and the other methods have spin only where it found one. Free molecules and solids were relaxed in rev-vdW-DF2 too, in cells and meshes of their own, and each method has one cutoff for them and the slab. Atoms count as bonded within 1.22 times the sum of their covalent radii plus 0.1 Å, and hollows of different stacking aren't told apart. Wavenumbers are with the slab held still, so by the reduced mass the stretch of a bond to one of its atoms is too low, by up to about half where that atom is much the lighter.", "search": "The learned potential PET-MAD relaxed 112 starts, which were made by bringing the free molecule down onto the face, so a form that lies behind a barrier isn't among them. It then tried 64 changes to the lowest. Another learned potential relaxed 144 more starts. DFT relaxed 5 of the proposed structures.", "known_errors": ["Against 9 binding energies of H, O and small molecules on Ru, Rh and Ir, derived from measurements, the mean absolute error was 0.33 eV (29% of the mean size) in rev-vdW-DF2, 0.49 (43%) in r²SCAN+rVV10, 0.33 (29%) in optB88-vdW and 0.29 (25%) in RPBE. In rev-vdW-DF2, all of them were too strong. RPBE's error is mostly that of NH₃ and two alkanes, which it binds too weakly or not at all. In rev-vdW-DF2, 7 differences between them of over 0.2 eV (0.61 on average) were 25% off, and 100% had the right sign. So rev-vdW-DF2 missed our pass mark (0.2 eV and 25%, with differences under 50% off and 85% right in sign). Trends between faces are barely tested. No measured case had a halogen, a precursor or a large ligand, or was on Mo or a compound.", "A random 75 early fragments were searched again, about three times as hard and from another seed. In rev-vdW-DF2 that found a state over 0.1 eV lower (3% of a mean formation energy) in 6 of them, by at most 0.8 eV. The larger ones among them had had about 50 to 65 starts on PET-MAD, where later ones have 112."], "first_starts_that_became_something_else_on_PET-MAD": {"SiF2* + 2 H*": 75, "SiHF2* + H*": 24}, "outcome": "No minimum was found in which it stays whole. In rev-vdW-DF2 the lowest of its starts relaxed to SiHF2* + H*.", "run_times": ["a search for a fragment's poses with the learned potential PET-MAD (69 atoms): 1,060 s on 16 vCPUs (Intel Xeon).", "relaxations with a learned potential, and not DFT (69 atoms): 26 s on one shared H100.", "rev-vdW-DF2 relaxation of a slab, 6 runs (64 to 69 atoms): 27 to 986 s each on 16 vCPUs (AMD EPYC, Intel Xeon).", "rev-vdW-DF2 single point on a slab, with a search for lower electronic states, 2 runs (64 atoms): 18 to 247 s each on 16 vCPUs (AMD EPYC).", "r²SCAN+rVV10 single point on a slab, with a search for lower electronic states (64 atoms): 101 s on 16 vCPUs (AMD EPYC).", "optB88-vdW single point on a slab, with a search for lower electronic states (64 atoms): 40 s on 16 vCPUs (AMD EPYC).", "RPBE single point on a slab, with a search for lower electronic states (64 atoms): 29 s on 16 vCPUs (AMD EPYC)."]}